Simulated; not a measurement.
{"formula": "Ba6Pt2P", "space_group": "C2/m", "property": "orbital make-up of the electronic states", "method": {"name": "r²SCAN+rVV10, with Löwdin's projections of the states", "program": "our DFT code", "known_error": "In our tests on 61 crystals, our DFT code and VASP agreed within 0.05 eV on a centre and 1 point on a share nine times in ten, but another choice of orbitals often changes a share by 10 to 60% of itself, and typically moves a centre by 0.1 eV, or by 0.3 for an early metal's d and 0.7 for a metal's p."}, "notes": ["Our DFT code projects the states on free atoms' orbitals, made orthogonal by Löwdin's method, and our own script averages over energy, so counts and shares are approximate.", "A shell's centre is the mean energy of the middle 80% of its filled states, over all its element's atoms, and its marks are the means around their 10% and 90% points. Its count includes its share of the bonds, so a formally empty shell has one too.", "Energies are from the Fermi level, and states are counted down to −12 eV, or −17 for Ba 5p and P 3p. A shell may have gaps between its marks, so its centre is a mean and needn't be a level. Weight in a distant band can pull a mark far out, and the centre too.", "Densities of states are of both spins, and are converged to about 5%, except beside narrow peaks and in dips. Those at the Fermi level are averaged over about 0.1 eV, so beside a steep edge they take in its tail.", "The rest of the states lies in shells that aren't named, such as most elements' outer s, or in no orbital, as between the atoms. Most metals' empty p shells aren't projected on, so their neighbours' counts and shares take in part of that weight.", "The empty d shell of Ba is projected on for the shares, and not for the counts.", "The d shell of Ba is wide enough to take in part of the neighbours' states, so its weight at the Fermi level can be too high.", "These states are calculated without spin–orbit coupling, which would split Ba 5p and Pt 5d."], "structure": {"cell": {"a": 19.955, "b": 4.58, "c": 9.402, "beta": 103.93}, "sites": [["Ba", "4i", 0.1623, 0, 0.1072], ["Ba", "4i", 0.1733, 0, 0.5668], ["Ba", "4i", 0.494, 0, 0.7658], ["Pt", "4i", 0.3332, 0, 0.6624], ["P", "2a", 0, 0, 0]], "relaxed_in": "r²SCAN+rVV10", "starting_structure": "a calculated one from the Alexandria database"}, "values": {"filled_shells": {"Ba 5p": {"electrons_per_atom": 6.0, "centre_eV": -14.19, "lower_mark_eV": -14.5, "upper_mark_eV": -14.0}, "Pt 5d": {"electrons_per_atom": 9.5, "centre_eV": -3.04, "lower_mark_eV": -3.3, "upper_mark_eV": -2.9}, "P 3p": {"electrons_per_atom": 5.0, "centre_eV": -1.94, "lower_mark_eV": -2.6, "upper_mark_eV": -1.3}}, "states_at_the_fermi_level_per_eV_per_atom": 0.45, "mean_states_per_eV_per_atom_in_ranges_from_the_fermi_level": {"−1.5 to 0 eV": 0.37, "−0.3 to 0 eV": 0.45, "0 to 0.3 eV": 0.68, "0 to 1.5 eV": 1.13}, "shares_at_the_fermi_level_percent": {"Ba 5d": 63, "P 3p": 4, "Pt 5d": 1, "the rest": 32}, "states_at_the_fermi_level_per_eV_per_atom_of_its_element": {"Ba 5d": 0.42, "Pt 5d": 0.028, "P 3p": 0.16}}, "ground_state": {"method": "r²SCAN+rVV10", "program": "our DFT code", "energy_above_hull_meV_per_atom": 35, "magnetic_order": "none"}, "notes_on_the_results": {"notes": ["Within 1.5 eV of the Fermi level the density of states, per eV and atom and averaged over about 0.1 eV, is highest (1.69) at +0.95 eV. Unaveraged, it is under 0.002, as in a gap or a very light band, from about −1.59 to −1.34 eV."]}, "run_times": {"this_property": ["Our DFT code, r²SCAN+rVV10 single point with density of states, 2 runs (9 atoms, 256 k-points, 1,800-point k-mesh for the density of states): 60 to 83 s each on 16 vCPUs (AMD EPYC).", "Of these, the runs added for the analysis of the shells (methods run: r²SCAN+rVV10) used 16 vCPU-minutes.", "Of these, the runs added for the analysis of the Fermi level (methods run: r²SCAN+rVV10) used 22 vCPU-minutes.", "A calculation may also rest on runs that weren't added for it."]}}